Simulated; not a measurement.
{"formula": "Ba4LaIr3O12", "space_group": "C2/m", "property": "Mössbauer parameters", "of": {"nucleus": "193Ir"}, "method": {"name": "r²SCAN", "program": "dft", "known_error": "These runs use the DFT code's usual PAW data, as the ground state did."}, "notes": ["The hyperfine field rests on the calculated magnetic order, leaves out its orbital and dipolar parts, which can be as large, and isn't given as a value. It has hardly been tested at this nucleus, and may be several times off.", "Spin–orbit coupling is left out, which can move the gradients at and beside Ir. In our tests it moved some heavy elements' by next to nothing, and Bi's in Bi₂Se₃ by over half.", "The gradients are those of the magnetic state, whose order, uneven filling of the orbitals or slight distortion can give a site a gradient or an asymmetry that the structure's symmetry forbids.", "The gradient at Ir depends on how its open d shell is filled, which spin–orbit coupling, left out here, can change. In our tests on four salts of Fe with nearly degenerate d orbitals, the splittings were mostly 1.6 to 3 times too large.", "The remaining notes are on the crystal's structure and ground state.", "The magnetic orders were compared without spin–orbit coupling, which is strong on Ir, and can change which is lowest.", "r²SCAN can choose the wrong magnetic order, or give one to a crystal that really has none."], "caution": "The crystal's structure or ground state is in some doubt; see the notes after the results.", "structure": {"cell": {"a": 10.251, "b": 5.995, "c": 10.751, "beta": 111.83}, "sites": [["Ba", "4i", 0.1281, 0, 0.3905], ["Ba", "4i", 0.2732, 0, 0.8428], ["La", "2a", 0, 0, 0], ["Ir", "2d", 0, 0.5, 0.5], ["Ir", "4i", 0.4324, 0, 0.2482], ["O", "4i", 0.2473, 0, 0.1127], ["O", "4i", 0.374, 0, 0.6061], ["O", "8j", 0.0111, 0.2641, 0.8465], ["O", "8j", 0.1129, 0.2637, 0.6328]], "relaxed_in": "r²SCAN", "starting_structure": "a guess, made by putting other elements into another crystal's structure, and relaxing or resizing it with learned potentials"}, "values": {"sites": {"Ir1": {"isomer_shift_mm_per_s": -0.87, "quadrupole_splitting_mm_per_s": 4.5, "Vzz_1e21_V_per_m2": 29.1, "asymmetry": 0.18, "Vzz_axis": "at 51° to its shortest bond (to O)", "contact_hyperfine_field_T": null}, "Ir2": {"isomer_shift_mm_per_s": -0.36, "quadrupole_splitting_mm_per_s": -3.44, "Vzz_1e21_V_per_m2": -21.1, "asymmetry": 0.58, "Vzz_axis": "at 63° to its shortest bond (to O)", "contact_hyperfine_field_T": null}}, "mean_isomer_shift_mm_per_s": -0.53}, "ground_state": {"method": "r²SCAN", "program": "dft", "energy_above_hull_meV_per_atom": 0, "magnetic_order": "antiferromagnetic"}, "notes_on_the_results": {"notes": ["The parameters are for atoms at rest. Velocities are for the γ ray of 73 keV. The splitting has the sign of eQVzz, for the ground level's tabulated quadrupole moment Q of +751 mb (Stone, IAEA, INDC(NDS)-0833, 2021). A site's number counts its element's sites in the structure's order.", "At Ir1 the calculation gives a contact hyperfine field of zero.", "At Ir2 the calculation gives a contact hyperfine field of size 33.0 T.", "By Löwdin's projections in the DFT code, Ir1's d orbitals hold 7.09 electrons, and dxy + dx²−y² − (dxz + dyz)/2 − dz² is +0.45, with z along the axis of Vzz; Ir2's d orbitals hold 6.92 electrons, and dxy + dx²−y² − (dxz + dyz)/2 − dz² is −0.30, with z along the axis of Vzz. These counts move charge from anions to cations, so they compare only between sites with like neighbours, and to about 0.03 electron. A positive imbalance makes Vzz more positive, but uneven p orbitals, which aren't counted, often outweigh it.", "The isomer shift is against Ir metal, from the density at the nucleus by a straight line that is fitted to the measured shifts of 7 sites. So few sites make the known error itself unsure, and five of them are complex ions, which we calculated in salts of our own choice.", "The remaining notes are on the crystal's structure and ground state.", "Without a U, the gap in r²SCAN of a compound with moments on an open d shell can be several times too narrow.", "We don't give the band gap with spin–orbit coupling, which is in doubt."]}, "run_times": {"this_property": ["r²SCAN single point with electric field gradients (20 atoms, 400 k-points, spin-polarised): 1.7 min on 16 vCPUs (Intel Xeon).", "r²SCAN single point (20 atoms, 400 k-points, spin-polarised): 3.6 min on 16 vCPUs (AMD EPYC).", "Together these used 86 vCPU-minutes."]}}